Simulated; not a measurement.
{"material": "amorphous SiO₂/largely crystalline HfO₂ with an oxide layer of 75% Rb and 25% Ge", "family": "dipole layers between amorphous silica and largely crystalline hafnia", "design": {"dopant": "Rb", "codopant": "Ge", "share": 25}, "added_cations_1e14_per_cm2": {"Ge": 1.81, "Rb": 5.44}, "method": "Learned potentials made this structure. NEP89 quenched the two films, and PET-MAD relaxed them, and then, with every mass set to 25 u, melted the middle of the stack at 5000 K, held it at 3200 K for 4.5 ps, cooled it to 1400 K in 9 ps and then to 100 K, and relaxed it. r²SCAN at 500 eV (PAW, Γ point, dipole correction) then relaxed it for up to 12 steps, towards 0.12 eV/Å. Atoms tagged 0 stayed where the potentials put them, and those tagged 2 moved as one body. The undoped stacks' and crystalline oxides' values were calculated beforehand in the DFT code, with the same PAW files. A threshold shift is the vacuum step of a blank, which is the same stack with a layer of HfO₂, less this stack's.", "check_against_measurements": "This method missed its check: for six elements, differences between mean shifts were 0.32 V off, where 0.25 was allowed and predicting no change gives 0.44. That supports a large change's direction, and not its size. The other quantities are unchecked. No measured shift was compared for Ge. No measured shift was compared for Rb.", "limits": "There is no silicon channel, gate metal or fixed charge, and the layer was put at the interface by hand. The potentials have no explicit long-range electrostatics. PET-MAD's energies favour large dipoles more than r²SCAN's do, so it probably exaggerates differences between layers. The slab's free faces can set its gap. The melt's height is fixed by an assumed volume for each oxide, which the added thickness mostly repeats.", "note": "This is one small glass. Its step scatters from glass to glass by 0.6 to 1.2 V, depending on the layer, so only the mean of many is a prediction. A state's shares are as the DFT code divides it among the atoms, and another division would give other shares.", "zero_of_the_shifts": "The blank only adds HfO₂ to HfO₂, which should shift nothing, yet its vacuum step lies 0.26 ± 0.05 V from that of the stack with no layer, for an unknown cause. So the zero of these shifts is unsure by about that much, and those from the blank were mostly more negative than the measured ones.", "threshold_shift_of_all_cells_V": {"mean": -1.638, "standard_error": 0.102, "cells": 123, "mean_from_the_stack_with_no_layer": -1.373}, "r2SCAN": {"vacuum_step_hafnia_less_silica_eV": -1.104, "slab_gap_eV": 3.245, "highest_filled_state_shares": {"O": 0.95, "Si": 0.03, "Hf": 0.0, "Rb": 0.02, "Ge": 0.0}, "lowest_empty_state_shares": {"O": 0.39, "Si": 0.0, "Hf": 0.61, "Rb": 0.0, "Ge": 0.0}, "threshold_shift_V": -0.311, "largest_force_left_eV_per_angstrom": 0.091, "dopants": {"Ge": {"effective_coordination_number": 3.95, "oxygen_bond_angstrom": 1.754, "share_of_its_oxygens_on_Si": 0.5, "share_of_its_oxygens_on_Hf": 0.5}, "Rb": {"effective_coordination_number": 5.41, "oxygen_bond_angstrom": 2.906, "share_of_its_oxygens_on_Si": 0.66, "share_of_its_oxygens_on_Hf": 0.48}}, "Si_O_Si_bridges": 44, "oxygens_on_one_Si": 9, "O_O_bonds": 0}, "structure_from_the_learned_potentials": {"cell_angstrom": [10.5, 10.5, 29.0], "elements": "O O O O O Si Si O Si Si Si O Si Si O O O Si O Si Si O O Si Si Si O O O O O Si O O O O O O O O Si O O O Si O O O O O O O O Si O O O Si Si O Si Si Si O Si O Si O O O O O Hf O O O Hf O Hf O O O O O O O Hf O O O Hf Hf O O O O Hf O O O O O O Hf Hf O Hf O Hf O O Hf O O Hf Hf O O Hf O Hf O Hf O Hf O Hf O O Hf O Hf O O Hf O O O O O O O Hf Hf O Rb O Ge O O Ge Rb O Rb Rb O Rb Rb O", "tags": "101011000000111100101101001100010011001110100001010111001011010010110110211222221212112212212221212111111112222111222112211211122212121221211211111111111111111", "positions_angstrom": [[9.9, 7.41, 10.653], [6.463, 9.793, 5.126], [8.819, 5.97, 12.55], [7.145, 3.904, 5.507], [2.821, 4.433, 12.8], [9.342, 0.798, 8.88], [5.062, 9.721, 5.964], [4.737, 3.018, 6.05], [2.286, 0.317, 6.043], [1.471, 7.931, 7.312], [6.609, 5.971, 8.399], [3.157, 4.156, 7.78], [2.568, 5.542, 11.68], [9.83, 5.862, 11.26], [1.21, 8.18, 8.901], [6.451, 4.918, 12.486], [5.326, 6.929, 8.024], [5.747, 4.28, 6.241], [2.267, 7.101, 12.168], [3.699, 2.698, 7.24], [0.272, 8.677, 10.112], [5.23, 3.512, 10.648], [3.79, 0.089, 5.407], [5.576, 5.085, 11.098], [8.681, 3.822, 6.074], [6.807, 9.943, 8.393], [9.864, 9.984, 9.691], [3.738, 9.012, 10.791], [4.597, 8.189, 5.854], [6.177, 4.528, 7.792], [0.676, 4.201, 8.418], [4.279, 2.341, 10.017], [8.748, 3.639, 7.694], [8.982, 10.395, 5.187], [0.698, 5.252, 11.767], [6.599, 5.781, 10.004], [1.889, 9.407, 6.755], [8.011, 6.479, 7.678], [9.732, 2.21, 9.644], [7.708, 0.737, 8.881], [2.185, 4.184, 9.084], [4.516, 2.015, 8.458], [0.287, 9.842, 16.281], [9.978, 0.842, 7.403], [9.97, 1.032, 5.787], [5.452, 10.163, 7.503], [8.366, 7.775, 5.364], [2.683, 2.846, 10.005], [2.732, 6.909, 7.06], [1.189, 9.274, 11.336], [0.962, 0.732, 5.179], [3.003, 9.115, 13.367], [4.691, 0.955, 10.789], [2.604, 8.623, 11.87], [9.45, 2.54, 5.428], [2.49, 1.681, 6.917], [6.919, 7.305, 13.857], [7.912, 9.303, 5.705], [5.129, 9.837, 10.897], [6.195, 9.348, 9.75], [9.066, 6.73, 6.418], [7.437, 5.85, 13.425], [4.341, 6.862, 6.715], [4.889, 5.607, 5.81], [1.438, 0.426, 15.98], [9.337, 5.275, 5.737], [9.717, 3.748, 8.987], [5.904, 9.584, 12.242], [0.046, 7.358, 6.749], [2.394, 5.444, 10.002], [9.228, 4.794, 10.126], [7.828, 9.237, 7.338], [9.677, 9.456, 22.334], [1.285, 8.265, 18.741], [5.49, 5.741, 16.388], [0.29, 0.707, 22.055], [7.009, 7.706, 23.425], [5.858, 2.456, 23.864], [4.418, 2.454, 22.345], [3.049, 9.448, 23.807], [6.413, 8.044, 18.796], [0.605, 5.957, 23.87], [6.436, 0.33, 18.714], [5.858, 5.96, 23.864], [4.066, 0.828, 18.054], [6.264, 2.945, 16.536], [7.01, 4.207, 23.43], [3.048, 5.951, 23.818], [3.868, 9.454, 20.054], [0.291, 4.205, 22.058], [9.675, 2.457, 22.337], [10.3, 9.44, 18.234], [3.012, 0.705, 21.859], [5.538, 4.204, 22.049], [3.049, 2.447, 23.823], [9.23, 0.8, 18.148], [9.676, 5.957, 22.333], [4.311, 2.353, 20.223], [0.606, 2.454, 23.874], [9.485, 2.416, 20.249], [2.866, 10.022, 16.123], [4.305, 6.012, 20.236], [7.49, 5.129, 17.796], [5.577, 6.116, 18.486], [0.215, 2.218, 18.454], [4.581, 4.174, 18.375], [8.177, 7.521, 19.715], [5.539, 7.703, 22.039], [4.421, 5.953, 22.344], [3.015, 7.692, 21.859], [8.297, 2.46, 23.802], [5.115, 9.386, 17.924], [1.198, 1.815, 16.731], [1.89, 2.72, 19.452], [1.758, 7.702, 23.444], [1.756, 4.202, 23.45], [8.266, 4.206, 21.845], [1.943, 5.699, 19.283], [5.495, 2.299, 18.322], [8.265, 0.711, 21.845], [7.006, 0.707, 23.428], [9.499, 5.983, 20.206], [2.929, 0.795, 19.734], [8.297, 9.457, 23.795], [3.132, 4.251, 19.776], [5.662, 9.14, 16.097], [2.797, 7.51, 19.661], [3.013, 4.194, 21.866], [0.607, 9.454, 23.872], [4.422, 9.453, 22.336], [1.805, 0.848, 14.384], [1.758, 0.702, 23.446], [6.964, 5.836, 19.982], [0.294, 7.707, 22.05], [8.409, 4.326, 19.594], [5.858, 9.456, 23.858], [8.298, 5.96, 23.797], [9.088, 9.476, 20.131], [8.268, 7.704, 21.843], [9.754, 3.883, 18.147], [7.06, 2.71, 19.5], [5.536, 0.706, 22.043], [8.067, 0.87, 19.743], [6.411, 9.333, 14.19], [4.03, 7.558, 18.057], [3.695, 6.719, 14.773], [7.696, 4.86, 14.741], [3.366, 10.435, 14.463], [7.998, 10.253, 14.099], [4.299, 5.949, 11.411], [6.805, 4.606, 16.267], [0.318, 6.024, 17.141], [4.93, 0.52, 14.228], [4.693, 3.212, 14.139], [10.016, 8.55, 13.883], [1.1, 0.331, 19.172], [0.921, 2.552, 12.379], [7.492, 1.547, 12.034], [9.099, 7.892, 18.007]]}, "structure_after_r2SCAN": {"cell_angstrom": [10.5, 10.5, 29.0], "elements": "O O O O O Si Si O Si Si Si O Si Si O O O Si O Si Si O O Si Si Si O O O O O Si O O O O O O O O Si O O O Si O O O O O O O O Si O O O Si Si O Si Si Si O Si O Si O O O O O Hf O O O Hf O Hf O O O O O O O Hf O O O Hf Hf O O O O Hf O O O O O O Hf Hf O Hf O Hf O O Hf O O Hf Hf O O Hf O Hf O Hf O Hf O Hf O O Hf O Hf O O Hf O O O O O O O Hf Hf O Rb O Ge O O Ge Rb O Rb Rb O Rb Rb O", "tags": "101011000000111100101101001100010011001110100001010111001011010010110110211222221212112212212221212111111112222111222112211211122212121221211211111111111111111", "positions_angstrom": [[9.89, 7.456, 10.59], [6.463, 9.793, 5.126], [8.856, 6.011, 12.46], [7.145, 3.904, 5.507], [2.825, 4.571, 12.843], [9.301, 0.825, 8.867], [5.062, 9.721, 5.964], [4.737, 3.018, 6.05], [2.286, 0.317, 6.043], [1.471, 7.931, 7.312], [6.609, 5.971, 8.399], [3.157, 4.156, 7.78], [2.548, 5.616, 11.657], [9.855, 5.912, 11.183], [1.216, 8.201, 8.889], [6.416, 5.065, 12.49], [5.326, 6.929, 8.024], [5.747, 4.28, 6.241], [2.262, 7.207, 12.07], [3.699, 2.698, 7.24], [0.246, 8.73, 10.057], [5.212, 3.578, 10.639], [3.79, 0.089, 5.407], [5.554, 5.146, 11.091], [8.681, 3.822, 6.074], [6.807, 9.943, 8.393], [9.8, 9.987, 9.638], [3.707, 9.098, 10.631], [4.597, 8.189, 5.854], [6.177, 4.528, 7.792], [0.676, 4.201, 8.418], [4.299, 2.368, 10.021], [8.748, 3.639, 7.694], [8.982, 10.395, 5.187], [0.728, 5.33, 11.705], [6.605, 5.803, 10.0], [1.889, 9.407, 6.755], [8.011, 6.479, 7.678], [9.731, 2.222, 9.632], [7.676, 0.779, 8.807], [2.188, 4.183, 9.08], [4.516, 2.015, 8.458], [0.456, 10.031, 16.09], [9.978, 0.842, 7.403], [9.97, 1.032, 5.787], [5.452, 10.163, 7.503], [8.366, 7.775, 5.364], [2.69, 2.856, 10.007], [2.732, 6.909, 7.06], [1.164, 9.364, 11.256], [0.962, 0.732, 5.179], [3.018, 9.276, 13.208], [4.733, 0.998, 10.802], [2.598, 8.724, 11.739], [9.45, 2.54, 5.428], [2.49, 1.681, 6.917], [7.065, 7.41, 13.82], [7.912, 9.303, 5.705], [5.124, 9.868, 10.864], [6.232, 9.366, 9.765], [9.066, 6.73, 6.418], [7.508, 5.942, 13.356], [4.341, 6.862, 6.715], [4.889, 5.607, 5.81], [1.62, 0.593, 15.782], [9.337, 5.275, 5.737], [9.718, 3.746, 8.976], [5.748, 9.468, 12.251], [0.046, 7.358, 6.749], [2.419, 5.455, 9.974], [9.242, 4.82, 10.091], [7.828, 9.237, 7.338], [9.898, 9.611, 22.154], [1.536, 8.45, 18.526], [5.619, 5.822, 16.218], [0.511, 0.861, 21.875], [7.23, 7.861, 23.245], [6.078, 2.611, 23.685], [4.639, 2.609, 22.165], [3.27, 9.602, 23.627], [6.649, 8.174, 18.609], [0.826, 6.111, 23.69], [6.648, 0.473, 18.602], [6.079, 6.114, 23.685], [4.269, 0.98, 17.884], [6.383, 2.998, 16.345], [7.23, 4.362, 23.25], [3.269, 6.106, 23.638], [4.09, 9.605, 19.873], [0.512, 4.359, 21.878], [9.896, 2.611, 22.157], [10.518, 9.597, 18.049], [3.233, 0.859, 21.68], [5.759, 4.359, 21.869], [3.27, 2.602, 23.644], [9.442, 0.966, 17.958], [9.897, 6.111, 22.153], [4.529, 2.497, 20.053], [0.827, 2.608, 23.694], [9.722, 2.574, 20.061], [3.035, 10.202, 15.913], [4.528, 6.152, 20.055], [7.649, 5.186, 17.602], [5.79, 6.251, 18.304], [0.425, 2.382, 18.273], [4.773, 4.29, 18.202], [8.408, 7.675, 19.534], [5.76, 7.857, 21.859], [4.641, 6.107, 22.164], [3.236, 7.847, 21.679], [8.517, 2.615, 23.622], [5.324, 9.528, 17.82], [1.439, 1.998, 16.54], [2.116, 2.867, 19.257], [1.978, 7.856, 23.264], [1.977, 4.356, 23.27], [8.486, 4.361, 21.666], [2.171, 5.852, 19.071], [5.712, 2.417, 18.203], [8.486, 0.865, 21.665], [7.227, 0.862, 23.248], [9.717, 6.135, 20.024], [3.131, 0.947, 19.561], [8.518, 9.612, 23.615], [3.337, 4.404, 19.603], [5.847, 9.315, 15.988], [3.008, 7.655, 19.475], [3.234, 4.349, 21.686], [0.828, 9.609, 23.692], [4.643, 9.607, 22.156], [1.976, 1.06, 14.199], [1.979, 0.857, 23.266], [7.195, 5.984, 19.779], [0.514, 7.862, 21.87], [8.636, 4.48, 19.396], [6.079, 9.611, 23.678], [8.518, 6.115, 23.617], [9.326, 9.628, 19.943], [8.488, 7.859, 21.663], [10.003, 4.066, 17.957], [7.296, 2.853, 19.336], [5.757, 0.861, 21.863], [8.306, 1.024, 19.57], [6.549, 9.448, 14.093], [4.256, 7.703, 17.9], [4.13, 6.861, 14.272], [7.84, 4.911, 14.612], [3.514, 10.596, 14.24], [8.106, 10.394, 13.919], [4.283, 6.032, 11.372], [6.915, 4.658, 16.1], [0.58, 6.209, 16.876], [5.073, 0.734, 14.09], [3.7, 3.407, 15.111], [10.109, 8.66, 13.74], [1.304, 0.496, 18.993], [0.841, 2.623, 12.289], [7.047, 2.211, 12.822], [9.334, 8.032, 17.822]]}, "run_times": ["melt and quench of 2 cells with the learned potential PET-MAD, 64 runs (159 atoms): 2,054 to 6,371 s each on 4 vCPUs (AMD EPYC, Intel Xeon).", "r²SCAN relaxation, 125 runs (159 atoms): 105 to 773 s each on 16 vCPUs (AMD EPYC, Intel Xeon).", "HSE06 single point, 4 runs (159 atoms): 440 to 1,208 s each on 16 vCPUs (AMD EPYC, Intel Xeon)."]}